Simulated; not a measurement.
{"formula": "BaLa2Mg", "space_group": "P4mm", "property": "plasma frequency and Fermi velocity", "method": {"name": "r²SCAN", "program": "The DFT code and BoltzTraP2 26.3.1", "known_error": "In our tests on 28 metals, its plasma frequencies missed the measured ones by 13% in the median and were mostly too high, most of all in the magnets Fe and FeSn, at 1.7 and 2.6 times the measured."}, "notes": ["BoltzTraP2 interpolated the bands from 765 irreducible k-points. The sums over the Fermi surface are at 300 K, without spin–orbit coupling. The plasma frequency is Drude's, unscreened. All electrons are taken to have one mean free path λ, which isn't calculated. Correlations that make electrons heavier are left out.", "These are the figures of the magnetic order that is given, and can change much with that order.", "The remaining notes are on the crystal's structure and ground state.", "r²SCAN can give a metal moments that are too large, or that the real one lacks, and can choose the wrong order."], "values": {"plasma_frequency_eV": 2.55, "rms_fermi_velocity_1e5_m_per_s": 3.35, "resistivity_times_mean_free_path_1e-16_ohm_m2": 26.7, "lowest_plasma_frequency_eV": 2.41, "highest_plasma_frequency_eV": 2.61, "resistivity_times_mean_free_path_along_best_axis_1e-16_ohm_m2": 24.8, "resistivity_times_mean_free_path_along_worst_axis_1e-16_ohm_m2": 31.5, "spin_polarisation_of_current_percent": 11}, "structure": {"cell": {"a": 4.007, "c": 10.041}, "sites": [["Ba", "1a", 0, 0, 0], ["La", "1a", 0, 0, 0.4379], ["La", "1b", 0.5, 0.5, 0.6688], ["Mg", "1b", 0.5, 0.5, 0.2461]], "relaxed_in": "r²SCAN", "starting_structure": "a calculated one from the Alexandria database"}, "ground_state": {"method": "r²SCAN", "program": "dft", "energy_above_hull_meV_per_atom": 79, "magnetic_order": "ferromagnetic"}, "notes_on_the_results": {"notes": ["The plasma frequency is 2.61 eV in the ab plane and 2.41 along c, with a root mean square of 2.55.", "The resistivity times λ is 24.8 × 10⁻¹⁶ Ω m² in the ab plane and 31.5 along c, with a harmonic mean of 26.7.", "The mean plasma frequency is 1.90 eV for the majority spin and 1.69 eV for the minority spin, which add in squares. In these sums the two spins have 0.45 and 0.44 states per eV and atom, with root-mean-square velocities of 3.51 and 3.18 × 10⁵ m/s. With one relaxation time, the current's spin polarisation is 11%, in favour of the majority spin."]}, "run_times": {"this_property": ["r²SCAN single point with band energies, 7 runs (4 atoms, 1,296 k-points, spin-polarised): from 44 s (bands at 135 k-points) to 73 s (bands at 765 k-points) on 16 vCPUs (Intel Xeon), summing to 6.1 min.", "BoltzTraP2, band interpolation and Boltzmann transport, 4 runs (4 atoms, 9 bands): from 5 s (56 irreducible k-points) to 10 s (765 irreducible k-points) on 4 vCPUs (AMD EPYC), summing to 25 s.", "Together these used 99 vCPU-minutes."]}}